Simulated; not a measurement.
{"reaction": "[Cu(H₂O)₆]²⁺ + C₇H₆N₂ ⇌ [Cu(C₇H₆N₂)(H₂O)₅]²⁺ + H₂O", "what": "Binding of C₇H₆N₂, to give Cu(II) with 1 × benzimidazole, at a net charge of +2", "ligand": {"name": "benzimidazole", "as_a_neutral_molecule": "C₇H₆N₂", "SMILES_without_its_movable_protons,_and_with_its_donors_numbered": "c12ccccc1[n-:1]c[n:2]2"}, "about": "An equilibrium in water at 25 °C and infinite dilution, of the sort that decides what wet etches, cleans and polishes dissolve and keep in solution. A complex here has one central atom, and is given in its lowest form found, with whatever number of bound waters that has. Ions and ligands are crossed to fill series, so many of these species would really precipitate, polymerise or react further, or form too slowly to be seen, and none of that is considered.", "series": ["Binding of C₇H₆N₂, to give M(II) with 1 × benzimidazole, at a net charge of +2", "Binding of L, with a charge of 0, to give Cu(II) with 1 × L, at a net charge of +2", "Binding of C₇H₆N₂, to give Cu(II) with n × benzimidazole, at a net charge of +2"], "method": {"solvent": "There are two models of the water, both inside a continuum. The fuller one gives each solute 12 explicit outer waters, beyond any that are bound to its centre. The other has no outer waters. The continuum has no hydrogen bonds, and hydrates small or highly charged ions too weakly, so without outer waters a reaction that neutralises charge is often too favourable by many powers of ten.", "structures": "The learned potential OrbMol-v2, with a cheap continuum and corrections from DFT, searched the number of bound waters, the donors, the protons' places, the shape and the conformation. The lowest forms were then relaxed in B3LYP-D4 by PySCF, in C-PCM water with SMD's radii, with def2-SVP on H to F, def2-TZVP on heavier atoms (less the main groups' f functions), and diffuse functions on N, chalcogens and halogens. They were ranked by their free energy in ωB97M-V, the main method, less 8 kJ/mol for each bound water, which is our estimate of its gain from outer waters. The lowest was given outer waters, as were any close second and any likely form with one or two more bound waters, which may last only among outer ones. The lowest of those was then taken, by that method and the potential's vibrations, or by DFT's own where those were in doubt. It's used in every method. The model with no outer waters uses the form from which that cluster was begun, which needn't be its own lowest. Except under its clusters, a species is described below as it is with no outer waters.", "outer_waters": "The learned potential searched about 250 arrangements of the outer waters on that form, and B3LYP-D4 relaxed the whole of the likeliest cluster in which the solute keeps its protons and ligands. Its vibrations are from one-sided differences of DFT's forces, less the potential's estimate of their anharmonic error. A solute X has the chemical potential of X(H₂O)₁₂, less that of (H₂O)₁₂ at a twelfth of the liquid's concentration. One minimum so stands for the liquid's many arrangements. Bound waters may come off as it relaxes, which leaves more than 12 outer ones, and those further ones are subtracted at water's own chemical potential. The solute's conformation isn't searched again among the waters, so it may keep an inner hydrogen bond that they would really open. A free ligand, or an ion with only water's ligands, usually has the mean of two or three independent searches. Any CCSD(T) value with outer waters is ωB97M-V's, plus what CCSD(T) changes in the reaction without them, in which each proton is for this counted as H₃O⁺ less H₂O. There is none if a species has another form among the waters.", "free_energies": "All methods share the terms for nuclear motion: a rigid rotor with B3LYP-D4's unscaled harmonic vibrations, from differences of its forces, with Grimme's free-rotor entropy for modes under about 100 cm⁻¹. Small imaginary wavenumbers, which waters' nearly free turns often give, count as real. The terms include the spin's multiplicity and the symmetry number, which for a complex and its clusters is that of its donors on the nearest ideal polyhedron, halved if it's chiral and its ligand isn't. A linear complex has the whole molecule's, if that is larger. Other forms, conformers and orbital degeneracy aren't counted. Solutes are at 1 mol/L, and water is the pure liquid.", "energies": "Final energies are single points by PySCF, in the def2-TZVPD basis with density fitting, in SMD's continuum of water at 25 °C, with SMD18's radii for Br and I and at least 2 Å for each metal. Elements past Kr have def2's scalar-relativistic core potentials, and there is no other relativity, no spin–orbit coupling and no counterpoise correction. The second continuum is C-PCM, with 1.2 times the van der Waals radii (1.32 Å for H, and at least 2.4 Å for metals) and no surface tensions. The values in a vacuum are on the same structures. There most ions with two or more negative charges don't bind their last electrons, which only the basis holds in. Open shells are unrestricted. Several fillings of the centre's open shell were tried where its levels lie close.", "water": "With outer waters, a water molecule's chemical potential is the step from (H₂O)₁₂ to (H₂O)₁₃, by the means of about 16 searches of each. Without them, it's that of one molecule in the continuum, at 55.34 mol/L.", "properties": "Charges, spins and Wiberg's bond orders are of ωB97M-V's orbitals in SMD, in intrinsic atomic orbitals that are built on the free atoms' Hartree–Fock orbitals. The frontier levels are that calculation's too, where the lowest empty one is often a diffuse state, and the dipole is about the centre of mass.", "tests": "Of 464 species that were searched again with twice the starts, 13 came out over 14 kJ/mol lower with outer waters, which is 2.5 powers of ten in a constant, and 13 as much higher. The largest fall was 25 kJ/mol. Of 925 searches of outer waters on ions that had several, 1 ended over 25 kJ/mol above their middle one, or the lower of two. Such a stray is left out, but wouldn't be noticed in a complex with a ligand, which nearly always has only one. In 189 reactions with no outer waters, ωB97M-V/def2-QZVPPD was 2.9 kJ/mol from the main method on average (4.2% of their free energies' mean size). In 189 reactions with no outer waters, ωB97M-V by Psi4 was 0.9 kJ/mol from the main method on average (1.3% of their free energies' mean size).", "runs": "The runs below include those on rival forms, whose warnings needn't apply to the forms that are used."}, "results": [{"model": "with 12 outer waters", "equation": "[Cu(H₂O)₆]²⁺ + C₇H₆N₂ ⇌ [Cu(C₇H₆N₂)(H₂O)₅]²⁺ + H₂O", "known_error": "Against 553 binding constants that were measured, or follow from measured constants, ωB97M-V's values with 12 outer waters were 2.5 powers of ten off on average (50% of their mean size), with a mean error of +1.8. The other methods' average misses were: PBE0-D3(BJ) 3.3, r²SCAN-D4 2.9, CCSD(T) 2.5 (on 131). Between like-charged cases that differ only in the ion or the ligand, the 2741 changes were off by 67% of their measured mean size, and 92% of the 1754 of a power of ten or more had the right sign. Within one oxidation state, the 2708 changes were off by 67% of their measured mean size, and 92% of the 1736 of a power of ten or more had the right sign. The check of ωB97M-V, whose marks were 2 powers of ten, 50% and 85%, was missed. For the 270 with a ligand that we class, like this one, as binding by one donor, the mean error was +0.3, with a standard deviation of 1.9. For the 78 with this case's charges, the mean error was +2.4, with a standard deviation of 1.8. For the 59 with this ion, the mean error was +2.8, with a standard deviation of 2.0. Too few have this ligand to give an error for those.", "scatter": "Independent searches of one solute's outer waters scatter by about 6 kJ/mol, which here is a standard deviation of about 1.3 in the value.", "log₁₀ K of binding": {"ωB97M-V": 6.0, "PBE0-D3(BJ)": 5.6, "r²SCAN-D4": 5.7}, "agreement": "The 3 methods agree in sign, and span 0.4, or 7% of ωB97M-V's value. They share the structures and the model of the water, whose errors aren't in that spread."}, {"model": "with no outer waters", "equation": "[Cu(H₂O)₆]²⁺ + C₇H₆N₂ ⇌ [Cu(C₇H₆N₂)(H₂O)₅]²⁺ + H₂O", "known_error": "Against 553 binding constants that were measured, or follow from measured constants, ωB97M-V's values with no outer waters were 9.3 powers of ten off on average (185% of their mean size), with a mean error of +9.3. The other methods' average misses were: PBE0-D3(BJ) 10.0, r²SCAN-D4 10.1, LC-ωPBE-D3(BJ) 10.4, CCSD(T) 9.1 (on 188). Between like-charged cases that differ only in the ion or the ligand, the 2741 changes were off by 121% of their measured mean size, and 93% of the 1754 of a power of ten or more had the right sign. Within one oxidation state, the 2708 changes were off by 120% of their measured mean size, and 93% of the 1736 of a power of ten or more had the right sign. The check of ωB97M-V, whose marks were 2 powers of ten, 50% and 85%, was missed. For the 270 with a ligand that we class, like this one, as binding by one donor, the mean error was +6.9, with a standard deviation of 5.1. For the 78 with this case's charges, the mean error was +4.3, with a standard deviation of 3.5. For the 59 with this ion, the mean error was +9.6, with a standard deviation of 5.4. Too few have this ligand to give an error for those.", "log₁₀ K of binding": {"ωB97M-V": 4.9, "PBE0-D3(BJ)": 5.5, "r²SCAN-D4": 5.4, "LC-ωPBE-D3(BJ)": 6.7}, "agreement": "The 4 methods agree in sign, and span 1.8, or 37% of ωB97M-V's value. They share the structures and the model of the water, whose errors aren't in that spread.", "in_another_continuum": {"ωB97M-V in C-PCM": 5.5}}], "free_energy's_parts_kJ_per_mol": {"ωB97M-V energy in a vacuum": -175.6, "ωB97M-V SMD solvation": 123.6, "B3LYP-D4 nuclear motion, with spin and symmetry": 23.9, "total with no outer waters": -28.1, "ωB97M-V change to the model with outer waters": -6.0, "total with 12 outer waters": -34.1}, "species": [{"species": "[Cu(H₂O)₆]²⁺", "spin": "doublet", "spins_tried": ["doublet"], "ωB97M-V_⟨S²⟩": 0.751, "coordination_number": 6, "shape": "octahedral", "bonds_to_the_centre": [{"donor": "H₂O", "B3LYP-D4_lengths_Å": [2.022, 2.025, 2.027, 2.028, 2.302, 2.309], "ωB97M-V_bond_orders": [0.18, 0.18, 0.18, 0.18, 0.07, 0.07]}], "ωB97M-V_charges_e": {"Cu": 1.49, "H₂O, on average": 0.09}, "ωB97M-V_spin_on_the_centre": 0.81, "most_positive_proton": {"on": "O", "ωB97M-V_charge_e": 0.442, "B3LYP-D4_bond_length_Å": 0.973}, "ωB97M-V_levels_eV": {"highest filled": -11.1, "lowest empty": -1.126}, "ωB97M-V_dipole_D": 3.8, "ωB97M-V_SMD_solvation_energy_kJ_per_mol": -919.8, "B3LYP-D4_zero_point_energy_kJ_per_mol": 385.2, "B3LYP-D4_symmetric_stretch_of_the_bonds_to_the_centre_cm⁻¹": 373, "symmetry_number": 24, "searched": {"relaxations by the learned potential": 264, "constitutions ranked by DFT": 8, "forms that DFT began to relax": 6}, "other_forms": [{"form": "[Cu(H₂O)₅]²⁺", "spin": "doublet", "shape": "square pyramidal", "donors": {"H₂O": 5}, "free_energy_above_it_with_no_outer_waters_kJ_per_mol": {"ωB97M-V": 5.5, "PBE0-D3(BJ)": 2.9, "r²SCAN-D4": 5.8, "LC-ωPBE-D3(BJ)": -0.2}}, {"form": "[Cu(H₂O)₄]²⁺", "spin": "doublet", "shape": "square planar", "donors": {"H₂O": 4}, "free_energy_above_it_with_no_outer_waters_kJ_per_mol": {"ωB97M-V": 33.1, "PBE0-D3(BJ)": 29.0, "r²SCAN-D4": 35.6, "LC-ωPBE-D3(BJ)": 23.6}}], "its_clusters_with_outer_waters": [{"hydrogen_bonds_given_to_the_outer_waters": 12, "hydrogen_bonds_taken_from_them": 5, "ωB97M-V_charge_on_them_e": 0.58, "B3LYP-D4_bonds_to_the_centre_Å": {"H₂O": [2.018, 2.023, 2.03, 2.035, 2.403, 2.435]}, "ωB97M-V_chemical_potential_less_that_with_no_outer_waters_kJ_per_mol": -25.5}, {"hydrogen_bonds_given_to_the_outer_waters": 12, "hydrogen_bonds_taken_from_them": 4, "ωB97M-V_charge_on_them_e": 0.6, "B3LYP-D4_bonds_to_the_centre_Å": {"H₂O": [1.963, 1.994, 2.066, 2.082, 2.33, 2.508]}, "ωB97M-V_chemical_potential_less_that_with_no_outer_waters_kJ_per_mol": -27.8}, {"hydrogen_bonds_given_to_the_outer_waters": 12, "hydrogen_bonds_taken_from_them": 4, "ωB97M-V_charge_on_them_e": 0.62, "B3LYP-D4_bonds_to_the_centre_Å": {"H₂O": [2.004, 2.019, 2.022, 2.033, 2.425, 2.428]}, "ωB97M-V_chemical_potential_less_that_with_no_outer_waters_kJ_per_mol": -25.9}]}, {"species": "C₇H₆N₂", "spin": "singlet", "the_ligands'_movable_protons_are_on": {"ring N": 1}, "most_positive_proton": {"on": "N", "ωB97M-V_charge_e": 0.364, "B3LYP-D4_bond_length_Å": 1.017}, "ωB97M-V_most_negative_donor's_charge_e": -0.49, "ωB97M-V_levels_eV": {"highest filled": -8.645, "lowest empty": 1.216}, "ωB97M-V_dipole_D": 5.38, "ωB97M-V_SMD_solvation_energy_kJ_per_mol": -44.0, "B3LYP-D4_zero_point_energy_kJ_per_mol": 311.4, "symmetry_number": 1, "searched": {"relaxations by the learned potential": 132, "constitutions ranked by DFT": 1, "forms that DFT began to relax": 1}, "its_clusters_with_outer_waters": [{"hydrogen_bonds_given_to_the_outer_waters": 1, "hydrogen_bonds_taken_from_them": 2, "ωB97M-V_charge_on_them_e": -0.07, "ωB97M-V_chemical_potential_less_that_with_no_outer_waters_kJ_per_mol": 14.3}, {"hydrogen_bonds_given_to_the_outer_waters": 1, "hydrogen_bonds_taken_from_them": 1, "ωB97M-V_charge_on_them_e": -0.07, "ωB97M-V_chemical_potential_less_that_with_no_outer_waters_kJ_per_mol": 15.7}, {"hydrogen_bonds_given_to_the_outer_waters": 1, "hydrogen_bonds_taken_from_them": 2, "ωB97M-V_charge_on_them_e": -0.07, "ωB97M-V_chemical_potential_less_that_with_no_outer_waters_kJ_per_mol": 17.4}]}, {"species": "[Cu(C₇H₆N₂)(H₂O)₅]²⁺", "spin": "doublet", "spins_tried": ["doublet"], "ωB97M-V_⟨S²⟩": 0.751, "coordination_number": 6, "shape": "octahedral", "opposite_each_other": ["H₂O and H₂O", "H₂O and H₂O", "H₂O and ring N of C₇H₆N₂"], "bonds_to_the_centre": [{"donor": "ring N of C₇H₆N₂", "B3LYP-D4_lengths_Å": [1.958], "ωB97M-V_bond_orders": [0.29]}, {"donor": "H₂O", "B3LYP-D4_lengths_Å": [2.019, 2.107, 2.118, 2.296, 2.318], "ωB97M-V_bond_orders": [0.17, 0.14, 0.14, 0.08, 0.07]}], "ωB97M-V_charges_e": {"Cu": 1.44, "C₇H₆N₂": 0.19, "H₂O, on average": 0.07}, "ωB97M-V_spin_on_the_centre": 0.79, "the_ligands'_movable_protons_are_on": {"ring N": 1}, "most_positive_proton": {"on": "O", "ωB97M-V_charge_e": 0.44, "B3LYP-D4_bond_length_Å": 0.972}, "ωB97M-V_levels_eV": {"highest filled": -9.099, "lowest empty": -0.935}, "ωB97M-V_dipole_D": 8.38, "ωB97M-V_SMD_solvation_energy_kJ_per_mol": -809.5, "B3LYP-D4_zero_point_energy_kJ_per_mol": 639.7, "symmetry_number": 4, "searched": {"relaxations by the learned potential": 176, "constitutions ranked by DFT": 9, "forms that DFT began to relax": 9}, "other_forms": [{"form": "[Cu(C₇H₆N₂)(H₂O)₄]²⁺", "spin": "doublet", "shape": "square pyramidal", "donors": {"ring N of C₇H₆N₂": 1, "H₂O": 4}, "the_ligands'_movable_protons_are_on": {"ring N": 1}, "free_energy_above_it_with_no_outer_waters_kJ_per_mol": {"ωB97M-V": 3.1, "PBE0-D3(BJ)": -0.3, "r²SCAN-D4": 3.4, "LC-ωPBE-D3(BJ)": -3.4}}], "B3LYP-D4_harmonic_wavenumbers_cm⁻¹": "32 51 56 67 78 85 99 108 111 126 131 147 152 155 171 180 188 198 216 222 230 279 296 323 349 379 401 432 446 454 457 470 479 513 559 587 598 618 645 655 659 663 771 795 798 889 897 906 981 1000 1023 1031 1123 1145 1154 1217 1271 1303 1339 1407 1444 1490 1528 1552 1566 1576 1589 1591 1595 1644 1680 3189 3200 3212 3223 3282 3593 3734 3743 3749 3760 3766 3809 3818 3825 3836 3843", "B3LYP-D4_atoms_Å": "Cu 0.000 0.000 0.000; C -2.419 3.159 -1.335; C -3.546 3.647 -2.002; C -4.395 2.700 -2.570; C -4.125 1.316 -2.476; C -3.001 0.834 -1.810; C -2.139 1.777 -1.233; N -0.953 1.632 -0.514; C -0.543 2.854 -0.203; N -1.385 3.795 -0.670; H -3.745 4.718 -2.071; H -5.289 3.034 -3.101; H -4.817 0.608 -2.937; H -2.797 -0.235 -1.741; H 0.358 3.090 0.360; O 1.005 -1.679 0.499; O 0.128 -0.697 -1.985; O 0.130 0.676 2.003; O -1.843 -1.235 0.589; O 2.123 0.883 -0.293; H 2.253 1.223 -1.192; H 1.936 -1.495 0.712; H 0.358 -0.037 2.622; H 0.152 -1.667 -2.032; H -2.103 -1.851 -0.114; H 2.285 1.646 0.284; H -1.267 4.799 -0.547; H -2.624 -0.675 0.720; H -0.705 1.044 2.336; H -0.574 -0.426 -2.598; H 0.641 -2.138 1.275", "forms_compared_with_outer_waters": {"about": "Each is from its own search, and as DFT left it. Their free energies are by ωB97M-V and the learned potential's vibrations, and are unsure by about 10 kJ/mol. ", "forms": [{"form": "[Cu(C₇H₆N₂)(H₂O)₅]²⁺", "spin": "doublet", "shape": "octahedral", "donors": {"ring N of C₇H₆N₂": 1, "H₂O": 5}, "the_ligands'_movable_protons_are_on": {"ring N": 1}, "free_energy_kJ_per_mol": 0}, {"form": "[Cu(C₇H₆N₂)(H₂O)₄]²⁺", "spin": "doublet", "shape": "square pyramidal", "donors": {"ring N of C₇H₆N₂": 1, "H₂O": 4}, "the_ligands'_movable_protons_are_on": {"ring N": 1}, "free_energy_kJ_per_mol": 5}]}, "its_clusters_with_outer_waters": [{"hydrogen_bonds_given_to_the_outer_waters": 10, "hydrogen_bonds_taken_from_them": 3, "ωB97M-V_charge_on_them_e": 0.48, "B3LYP-D4_bonds_to_the_centre_Å": {"ring N of C₇H₆N₂": [1.997], "H₂O": [1.993, 2.046, 2.072, 2.398, 2.443]}, "ωB97M-V_chemical_potential_less_that_with_no_outer_waters_kJ_per_mol": -25.6}], "the_first_cluster's_B3LYP-D4_atoms_Å": "Cu 0.000 0.000 0.000; C -2.343 2.793 -2.175; C -3.443 3.139 -2.966; C -4.348 2.121 -3.256; C -4.157 0.809 -2.770; C -3.059 0.470 -1.984; C -2.137 1.483 -1.686; N -0.963 1.480 -0.935; C -0.492 2.717 -0.971; N -1.278 3.535 -1.698; H -3.580 4.158 -3.332; H -5.225 2.343 -3.870; H -4.892 0.039 -3.018; H -2.928 -0.544 -1.616; H 0.417 3.058 -0.484; O 1.163 -1.294 0.972; O -0.163 -1.187 -1.659; O -0.077 1.130 1.734; O -1.976 -1.078 0.949; O 2.117 0.752 -0.838; H 1.911 1.039 -1.746; H 2.028 -1.478 0.536; H 0.059 0.564 2.547; H 0.566 -1.869 -1.727; H -2.351 -1.641 0.240; H 2.268 1.559 -0.301; H -1.104 4.526 -1.859; H -2.548 -0.294 1.065; H -1.012 1.440 1.791; H -0.999 -1.714 -1.619; H 0.801 -2.196 1.189; O -1.440 -2.466 3.179; H -1.771 -1.966 2.386; H -2.225 -2.729 3.683; O -2.814 1.516 1.663; H -3.161 2.139 1.006; H -3.323 1.691 2.470; O 3.469 -2.356 -0.017; H 3.497 -3.074 0.667; H 4.365 -1.994 -0.085; O 0.394 -3.779 1.614; H 0.036 -4.173 0.786; H -0.359 -3.564 2.208; O -0.238 -4.622 -0.932; H -0.216 -5.552 -1.205; H 0.493 -4.172 -1.419; O 0.156 -0.350 3.961; H 1.057 -0.680 4.092; H -0.390 -1.155 3.787; O 1.729 -3.020 -2.020; H 2.033 -2.687 -2.900; H 2.453 -2.818 -1.381; O -2.281 -2.845 -1.185; H -2.958 -3.075 -1.838; H -1.674 -3.623 -1.122; O 2.443 -1.758 -4.354; H 2.075 -2.119 -5.174; H 1.942 -0.924 -4.190; O 2.152 2.727 1.145; H 1.375 2.248 1.507; H 2.854 2.611 1.802; O 3.089 -4.323 1.817; H 3.429 -4.160 2.710; H 2.115 -4.180 1.880; O 1.029 0.485 -3.512; H 0.396 -0.026 -2.961; H 0.485 1.030 -4.099"}], "run_times": ["a search by a learned potential (OrbMol-v2, with a cheap continuum), with single points by B3LYP-D4 in C-PCM water in PySCF, 3 runs (3 to 19 atoms): 18 to 197 s each on 8 vCPUs (AMD EPYC).", "relaxation of the likeliest forms by B3LYP-D4 in C-PCM water, in PySCF (19 atoms): 597 s on 8 vCPUs (AMD EPYC).", "a search by a learned potential (OrbMol-v2, with a cheap continuum), with single points and forces by B3LYP-D4 in C-PCM water in PySCF, 2 runs (19 to 31 atoms): 230 to 1,303 s each on 8 vCPUs (AMD EPYC).", "relaxation of the likeliest forms by B3LYP-D4 in C-PCM water, in PySCF, 2 runs (3 to 15 atoms): 17 to 69 s each on 4 vCPUs (AMD EPYC).", "vibrations by B3LYP-D4 in C-PCM water, in PySCF, 2 runs (3 to 15 atoms): 5 to 430 s each on 4 vCPUs (AMD EPYC).", "def2-TZVPD single points in PySCF, in four functionals in SMD water, and in ωB97M-V also in C-PCM and a vacuum, 7 runs (3 to 25 atoms): 11 to 1,838 s each on 4 vCPUs (AMD EPYC).", "vibrations by B3LYP-D4 in C-PCM water, in PySCF, 4 runs (13 to 28 atoms): 98 to 1,533 s each on 16 vCPUs (AMD EPYC, Intel Xeon).", "a search of outer waters by a learned potential (OrbMol-v2, with a cheap continuum), 8 runs (51 to 67 atoms): 794 to 1,980 s each on 32 vCPUs (AMD EPYC, Intel Xeon).", "relaxation with outer waters by B3LYP-D4 in C-PCM water, in PySCF, 6 runs (51 to 55 atoms): 860 to 1,263 s each on 16 vCPUs (AMD EPYC).", "vibrations with outer waters by B3LYP-D4 in C-PCM water, in PySCF, 21 runs (51 to 67 atoms): 1,119 to 6,320 s each on 32 vCPUs (AMD EPYC, Intel Xeon).", "def2-TZVPD single points in PySCF, in three functionals in SMD water, 6 runs (51 to 55 atoms): 798 to 1,498 s each on 16 vCPUs (AMD EPYC, Intel Xeon).", "relaxation of the likeliest forms by B3LYP-D4 in C-PCM water, in PySCF (31 atoms): 1,611 s on 16 vCPUs (AMD EPYC).", "def2-TZVPD single points in PySCF, in four functionals in SMD water, and in ωB97M-V also in C-PCM and a vacuum, 3 runs (28 to 31 atoms): 1,226 to 1,539 s each on 8 vCPUs (AMD EPYC, Intel Xeon).", "vibrations by B3LYP-D4 in C-PCM water, in PySCF (31 atoms): 1,357 s on 32 vCPUs (AMD EPYC).", "relaxation with outer waters by B3LYP-D4 in C-PCM water, in PySCF, 2 runs (64 to 67 atoms): 1,471 to 1,799 s each on 32 vCPUs (AMD EPYC, Intel Xeon).", "def2-TZVPD single points in PySCF, in three functionals in SMD water, 2 runs (64 to 67 atoms): 1,611 to 2,058 s each on 32 vCPUs (AMD EPYC)."]}